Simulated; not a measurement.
{"formula": "Nb2Fe6B", "space_group": "I4/mmm", "property": "magnetic ground state among collinear orders", "method": {"name": "r²SCAN", "program": "dft", "known_error": "On metals of V to Ni other than oxides and halides in our tests, it told rightly whether a magnet has a net moment or is an antiferromagnet in 82 of 96, made strong magnets' net moments 14% too large on average, and gave moments to 13 of 22 that have no magnetic order. Its competing phases and elements may have used any of our builds. Put on one zero, their energies agreed within 0.13 meV per atom in nine of ten, but about one magnetic run in fifty ended in another state."}, "notes": ["The moments are spins alone, and a site's is that within a sphere whose radius is about 0.4 of its atom's shortest bond.", "A label such as Fe2 counts that element's sites, in the structure's order.", "Plain r²SCAN's moments in the antiferromagnetic metals that we tested were about right where the measured ones are large, but 1 to 2 μB too high where those are about 2 μB or less. Plain r²SCAN also gives moments, small or large, to many metals that have no magnetic order."], "caution": "Some of these results are doubtful; see the notes after them.", "values": {"magnetic_order": "antiferromagnetic", "kind_of_order_is_decided_in_this_method": true, "net_moment_μB_per_formula_unit": 0.0, "site_moments_μB": {"Fe2": [1.79, -1.79], "Fe1": [2.11, -2.11], "B": [0.15, -0.15]}, "list_of_orders": [{"order": "the ground state's order (spins opposed in 2/3 of the Fe–Fe pairs at 2.55 Å, none at 2.76 Å and none at 3.61 Å)", "energy_meV_per_magnetic_atom": -53}, {"order": "spins opposed in 2/3 of the Fe–Fe pairs at 2.55 Å, 2/3 at 2.76 Å and none at 3.61 Å (1.2 to 1.9 μB on Fe)", "energy_meV_per_magnetic_atom": -36}, {"order": "spins opposed in 2/3 of the Fe–Fe pairs at 2.55 Å, 2/3 at 2.76 Å and 1/3 at 3.61 Å (0.7 to 1.7 μB on Fe)", "energy_meV_per_magnetic_atom": -28}, {"order": "Fe opposed to Nb (spins opposed in none of the Fe–Fe pairs at 2.55 Å, all of the Fe–Nb pairs at 2.65 Å, none of the Fe–Fe pairs at 2.76 Å and none at 3.61 Å) (0.8 μB on Nb)", "energy_meV_per_magnetic_atom": 0}]}, "structure": {"cell": {"a": 5.222, "c": 7.952}, "sites": [["Nb", "4d", 0, 0.5, 0.25], ["Fe", "4e", 0, 0, 0.2548], ["Fe", "8h", 0.2657, 0.2657, 0], ["B", "2a", 0, 0, 0]], "relaxed_in": "r²SCAN", "starting_structure": "a calculated one from the Alexandria database"}, "ground_state": {"method": "r²SCAN", "program": "dft", "energy_above_hull_meV_per_atom": 312}, "notes_on_the_results": {"notes": ["By their coarse meshes of k-points, the list's energies can be several meV off.", "The crystal's relaxation began in space group Fm-3m with 9 atoms in the primitive cell, and didn't keep that symmetry.", "Spins are parallel out to 2.45 Å, and opposed in all of the Fe1–Fe2 pairs at 2.61 Å and in none of the Fe2–Fe2 pairs at 2.77 Å.", "This is the lowest state found from 27 collinear starts. The list's distances and energies, per Fe, are from rougher runs with fewer k-points, on the structure relaxed from parallel spins. With the two compared states relaxed and with the full k-points, this state lies 80 meV per Fe below the state that parallel spins led to. Some spins of a parallel start turned over by themselves, so there is no relaxed parallel state to compare with. The list leaves out further states, from −7.9 up."]}}